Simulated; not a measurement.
{"formula": "La2Pd4ZnAl3", "space_group": "P-4m2", "property": "Bader charges", "method": {"name": "r²SCAN, with Bader's analysis of the density", "program": "our DFT code", "known_error": "In our tests on over 100 crystals, our DFT code's and VASP's mean charges of an element differed by 0.01 e in the median, and by about 0.3 e at most, in perchlorates, where our DFT code's match a calculation with all the electrons."}, "notes": ["Sites are numbered by element in the order of the structure's list, and are given only where an element's atoms differ by 0.05 e or more.", "A Bader charge is not an oxidation state: in a salt it's usually smaller, and in an alloy it also counts how the atoms share the space.", "Our own script averages the atoms' charges, and gives any maximum of the density on a bond between two like atoms of a non-metal or metalloid to those atoms.", "Electrons between the atoms, as in an electride, count as an atom's unless the density has a maximum there."], "structure": {"cell": {"a": 4.434, "c": 10.004}, "sites": [["La", "2g", 0, 0.5, 0.25], ["Pd", "1a", 0, 0, 0], ["Pd", "1b", 0.5, 0.5, 0], ["Pd", "2g", 0, 0.5, 0.6296], ["Zn", "1c", 0.5, 0.5, 0.5], ["Al", "1d", 0, 0, 0.5], ["Al", "2g", 0, 0.5, 0.8806]], "relaxed_in": "r²SCAN", "starting_structure": "a calculated one from the Alexandria database"}, "values": {"mean_charges_e": {"La": 1.57, "Pd": -1.85, "Zn": 0.1, "Al": 1.39}, "charges_of_unlike_sites_e": {"Pd1": -1.73, "Pd2": -1.75, "Pd3": -1.96, "Al1": 1.21, "Al2": 1.48}, "mean_basin_volumes_Å3": {"La": 22.2, "Pd": 26.7, "Zn": 15.4, "Al": 10.0}}, "ground_state": {"method": "r²SCAN", "program": "our DFT code", "energy_above_hull_meV_per_atom": 13, "magnetic_order": "none"}, "run_times": {"this_property": ["Our DFT code, r²SCAN single point with Bader charges (10 atoms, 432 k-points): 52 s on 4 vCPUs (AMD EPYC)."]}}